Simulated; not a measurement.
{"formula": "MgTa2O6", "space_group": "P4_2/mnm", "property": "refractive index and optical absorption", "method": {"name": "r²SCAN by independent particles, moved to HSE06's gap, without excitons, local fields, phonons or spin–orbit coupling", "program": "dft", "known_error": "In our tests on 54 crystals with direct gaps over 1.2 eV, it missed the refractive index measured below the gap by 3% on average, while Abbe numbers were about a quarter too high, and absorption near the edge was often only half the measured."}, "notes": ["The onsets share the error of HSE06's gap. In our tests on 35 oxides of early transition metals to which it gave over 4 eV, HSE06's gap was always wider than the measured one, mostly an edge of absorption, by 1.0 eV on average.", "The remaining notes are on the crystal's structure and ground state.", "A real form can lie above another if it is made at high pressure or temperature. DFT can also misrank two forms, as r²SCAN puts rutile above anatase, and hcp Co above bcc.", "In a wide-gap oxide of Ti, V, Nb, Ta, Mo or W, the gap in r²SCAN is typically 0 to 15% below the measured edge of absorption, by our tests."], "values": {"refractive_index_at_long_wavelengths": 2.1, "electronic_permittivity": 4.4, "refractive_index_at_589_nm": 2.15, "refractive_index_at_589_nm_by_polarisation": {"across c": 2.12, "along c": 2.21}, "birefringence_at_long_wavelengths": 0.088, "birefringence_at_589_nm": 0.091, "abbe_number": 29, "onset_of_direct_absorption_at_1_per_μm_eV": 5.02, "onset_above_band_gap_eV": 0.58, "onset_of_direct_absorption_at_10_per_μm_eV": 5.07, "direct_absorption_at_589_nm_per_μm": 0, "efficiency_of_an_ideal_solar_cell_0.5_μm_thick_by_direct_absorption_percent": 0.0}, "structure": {"cell": {"a": 4.724, "c": 9.191}, "sites": [["Mg", "2a", 0, 0, 0], ["Ta", "4e", 0, 0, 0.3322], ["O", "4f", 0.3106, 0.3106, 0], ["O", "8j", 0.2977, 0.2977, 0.3244]], "relaxed_in": "r²SCAN", "starting_structure": "a measured one from the Crystallography Open Database"}, "measured": ["The measured optical gap is 4.28 eV, at an unstated temperature, from the absorption edge in transmission, on a single crystal, taken here to be of the form with space group P4_2/mnm (Higuchi et al., Journal of the Ceramic Society of Japan, 1993).", "The measured refractive index is 2.18, for light polarised along c, in white light, by focusing through a polarising microscope, on a single crystal (Higuchi et al., Journal of the Ceramic Society of Japan, 1993).", "The measured refractive index is 2.07, for light polarised in the basal plane, in white light, by focusing through a polarising microscope, on a single crystal (Higuchi et al., Journal of the Ceramic Society of Japan, 1993).", "A measured optical gap includes the effect of vibrations, which usually narrow it, by as much as 1 eV in the widest gaps. The exciton's binding lowers it too, and only some calculations include that. It can lie above a calculated one where the gap is indirect or forbidden, or where it is read from a Tauc plot, which depends on the kind of transition that is assumed.", "An index that is measured with visible or near-infrared light lies above its long-wavelength limit, and the more so the nearer the light is to the gap."], "ground_state": {"method": "r²SCAN", "program": "dft", "energy_above_hull_meV_per_atom": 6, "magnetic_order": "none"}, "notes_on_the_results": {"notes": ["Every transition is moved up by 1.05 eV, which makes the least direct gap 4.49 eV, as in HSE06. The band gap in HSE06 is 4.44 eV, and without phonons nothing is absorbed between the two.", "The transition across r²SCAN's least direct gap, at Γ, is forbidden or nearly so: its Kane energy 2|p|²/m is under 0.01 eV. The first transition at that point whose mean Kane energy is 1 eV or more lies 0.85 eV higher.", "Direct absorption that is under 1 per μm, but can still matter in a thick piece, begins at the least direct gap of 4.49 eV.", "The polarisations' onsets lie close together: their spread, from where one reaches 1 per μm to where all do, is 0.02 eV.", "Up to 11 eV, the mean ε₂, smoothed, has peaks of 6.4 at 6.1 eV and 6.8 at 7.0 eV.", "The remaining notes are on the crystal's structure and ground state.", "The crystal lies 6 meV per atom above another structure of this formula, one built by analogy with a form of CdTa₂O₆, in space group Pbcn."]}, "run_times": {"this_property": ["HSE06 single point with band energies (18 atoms, 32 k-points, bands at 1 k-point): 28 s on 16 vCPUs (Intel Xeon).", "r²SCAN single point with independent-particle optics, 2 runs (18 atoms, 72 k-points): 14 s (1 k-point for the optics, 47 empty bands) and 2.2 min (68 empty bands) on 4 vCPUs (AMD EPYC).", "Together these used 17 vCPU-minutes."]}}